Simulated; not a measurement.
{"formula": "BaSrNiWO6", "space_group": "F-43m", "property": "magnetic ordering temperature, exchange couplings and magnons", "method": {"name": "r²SCAN+U (U = 2.4 eV on Ni and 3 eV on W) fit to collinear orders' energies, with a classical Monte Carlo", "program": "The DFT code and UppASD 6.0.2", "known_error": "On oxides and fluorides with a U it was mostly too low, and came within a quarter of the measured ordering temperature for 7 of 9 in our first test but only 1 of 11 in a second, where it gave 0.1 to 2 times the measured one, and it was far too high for a ferromagnetic iodide."}, "notes": ["The couplings are from the energies of collinear orders, with the relaxed crystal held. 10 runs were made, in cells of up to 40 atoms. The k-meshes have 16 to 36 points.", "The magnons are from linear spin-wave theory without anisotropy.", "The Curie–Weiss temperature is much rougher than an ordering temperature, and can have the wrong sign where couplings compete.", "A coupling's neighbours are the number of such pairs that an atom of its first site has, on average.", "With the same couplings, quantum spins S would have mean-field and Curie–Weiss temperatures (S + 1)/S times as large as these classical ones.", "With a U the couplings and magnons may still be too strong. Classical spins order too low, which can hide that in the temperature.", "The values leave out spin–orbit coupling.", "The remaining notes are on the crystal's structure and ground state.", "In our tests on oxides of divalent Mn or Ni, the gap in r²SCAN with a U was mostly too narrow, by up to 1.8 eV.", "r²SCAN+U can choose the wrong magnetic order, or give one to a crystal that really has none."], "values": {"neel_temperature_K": 36, "mean_field_temperature_K": 49, "curie_weiss_temperature_K": -53, "model_keeps_the_order": true, "magnon_bandwidth_meV": 13, "fastest_magnon_speed_km_per_s": 9.2, "mean_spins_with_what_they_induce_μB": {"Ni": 2.0}, "chief_couplings": [{"pair": "Ni–Ni", "distance_Å": 5.65, "neighbours": 12, "spins": "half opposed", "J_meV": -0.08}, {"pair": "Ni–Ni", "distance_Å": 8.0, "neighbours": 6, "spins": "opposed", "J_meV": -2.11}]}, "structure": {"cell": {"a": 7.997}, "sites": [["Ba", "4a", 0, 0, 0], ["Sr", "4b", 0.5, 0.5, 0.5], ["Ni", "4c", 0.25, 0.25, 0.25], ["W", "4d", 0.75, 0.75, 0.75], ["O", "24g", 0.5098, 0.25, 0.25]], "relaxed_in": "r²SCAN+U (U = 2.4 eV on Ni and 3 eV on W)", "starting_structure": "a calculated one from the Materials Project"}, "ground_state": {"method": "r²SCAN+U", "program": "dft", "energy_above_hull_meV_per_atom": 11, "magnetic_order": "antiferromagnetic"}, "notes_on_the_results": {"notes": ["They are fitted to E = −Σ J e·e over pairs of unit vectors, so a positive J favours parallel spins. There are 2 couplings, out to 8.0 Å, which take in those of longer bonds. The fit misses the energies by 0.05 meV per spin, where those energies span 13 meV per spin.", "All of one atom's couplings add up to: Ni +12.6 meV. In such a sum each counts as positive where it favours this order. In the model, parallel spins lie 13 meV per spin above this order, with the structure held.", "In the model this order is stable against every small turn, so no spiral, canting or other order lies lower."]}, "run_times": {"this_property": ["r²SCAN+U single point, 8 runs (spin-polarised): from 22 s (20 atoms, 32 k-points) to 83 s (40 atoms, 16 k-points) on 4 vCPUs (AMD EPYC), summing to 5.3 min.", "r²SCAN+U single point, 2 runs (40 atoms, 16 k-points, spin-polarised): 19 to 25 s each on 16 vCPUs (AMD EPYC).", "UppASD, classical Heisenberg Monte Carlo temperature scan with the model's ground state and spin waves (2 spins and 18 couplings per cell, supercells of some thousands of spins): 22 s on 16 vCPUs (AMD EPYC).", "Together these used 39 vCPU-minutes."]}}